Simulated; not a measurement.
{"material": "amorphous Sc₀.₇Ti₀.₃O₁.₆₅ on 4H-SiC", "family": "amorphous insulators on GaN and silicon carbide", "design": {"channel": "4H-SiC", "host": "Sc", "guest": "Ti", "share": 0.3, "nitrogen": 0}, "what": "band alignment of amorphous Sc₀.₇Ti₀.₃O₁.₆₅ on 4H-SiC(0001)", "method": "The line-up is the mean of 10 stacks in r²SCAN, and the insulator's edges are the median of 6 vibrating cells in dielectric-dependent PBE0. All were quenched with the learned potential PET-MAD. The channel's edges are HSE06's, with spin–orbit coupling. The code is our DFT code, but for the channel's lattice and spin–orbit shift and the permittivity, which are VASP's. The interfaces are abrupt, with no interlayer. A stack has a gap if r²SCAN gives it over 0.3 eV at its one k-point. The others are averaged in, and the barriers are unsound if they are the majority. The optical permittivity is from r²SCAN in VASP.", "check_against_measurements": {"summary": "Barriers for holes were compared with 18 photoemission values from three groups, mostly of simple oxides on GaN. A change of insulator within one group's values was 0.63 eV off, against 1.03 eV for predicting no change, but among the metal oxides alone it was hardly better than predicting no change. Barriers for electrons failed the same check (1.6 eV off, no better than no change), and oxynitrides, the interface's own dipole and the other properties are unchecked.", "properties": {"barrier for holes": {"bar": "missed, with an error in a change of 0.63 eV, where 0.5 was allowed and predicting no change gives 1.03", "least_change_taken_as_resolved": "0.65 eV"}}, "failed": {"barrier for electrons": "an error in a change of 1.63 eV, against a bar of 0.50 and 1.60 for predicting no change"}}, "known_limit": "Against 12 measured cases on GaN and SiC, ten of this method's conduction edges were within about 0.8 eV, as often high as low. MgO's was about 3 eV too low, and that of an oxide of Al and Ti 1.5 eV too high. So a change in the barrier for electrons between insulators was no better than predicting none.", "caveats": ["By our own rule, a cell is partly crystallised if its cations' strongest Bragg peak is over half a perfect crystal's. Glassy ones have 0.15 to 0.4 of it, and some lie between.", "The hybrid's gaps of these glasses can miss those of real films by about 2 eV either way. Silica's is 9.9 eV against a measured 8.9 (Afanas'ev and Stesmans, 2000), and MgO's barriers on GaN are 2.3 eV for holes and 0.1 for electrons, against a measured 1.2 and 2.8 (Supardan and colleagues, 2019)."], "percent_of_stacks_with_a_gap": 100.0, "channel_gap_ev": 3.137, "values": {"electron_barrier_ev": -0.026, "hole_barrier_ev": 2.135, "insulator_gap_ev": 5.246, "density_g_cm3": 3.529, "optical_permittivity": 4.271}, "standard_errors_of_sampling": {"electron_barrier_ev": 0.104, "hole_barrier_ev": 0.078, "insulator_gap_ev": 0.103, "density_g_cm3": 0.051, "optical_permittivity": 0.056}, "partly_crystallised_but_counted_with_the_rest": {"stacks": "1 of 10", "cells_of_the_glass": "0 of 6"}, "definitions": "The barrier for holes is the channel's valence edge less the insulator's, and that for electrons is the insulator's conduction edge less the channel's. By our own rule, the glass's valence edge passes over one filled level for every 20 anions, which in oxides usually puts it 0.2 to 0.7 eV under the highest, and with nitrogen can put it further. Its conduction edge passes over up to as many empty levels that are spread over fewer than ten atoms.", "run_times": ["r²SCAN and HSE06 on the channel's crystal in our DFT code (8 atoms): 8 s on 16 vCPUs (Intel Xeon).", "melt, quench and vibrations of the glass with PET-MAD, 6 runs (106 atoms): 1,505 to 1,633 s each on 4 vCPUs (AMD EPYC).", "r²SCAN relaxation of the glass in our DFT code, 6 runs (106 atoms): 183 to 1,069 s each on 16 vCPUs (Intel Xeon).", "levels of the glass in our DFT code, once with HSE06 and twice with dielectric-dependent PBE0, 6 runs (106 atoms): 394 to 716 s each on 16 vCPUs (Intel Xeon).", "melt and quench of the insulator on the channel with PET-MAD, 10 runs (278 atoms): 674 to 1,589 s each on 16 vCPUs (AMD EPYC, Intel Xeon).", "r²SCAN relaxation of the stack in our DFT code, 10 runs (374 atoms): 216 to 504 s each on 16 vCPUs (Intel Xeon)."]}